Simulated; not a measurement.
{"formula": "C27H26O5S", "space_group": "P1", "property": "orbital make-up of the electronic states", "method": {"name": "r²SCAN+rVV10, with Löwdin's projections of the states", "program": "our DFT code", "known_error": "In our tests on 61 crystals, our DFT code and VASP agreed within 0.05 eV on a centre and 1 point on a share nine times in ten, but another choice of orbitals often changes a share by 10 to 60% of itself, and typically moves a centre by 0.1 eV, or by 0.3 for an early metal's d and 0.7 for a metal's p."}, "notes": ["Our DFT code projects the states on free atoms' orbitals, made orthogonal by Löwdin's method, and our own script averages over energy, so counts and shares are approximate.", "A shell's centre is the mean energy of the middle 80% of its filled states, over all its element's atoms, and its marks are the means around their 10% and 90% points. Its count includes its share of the bonds, so a formally empty shell has one too.", "What a shell has below the lowest energy that is counted, as in the 2s bands of N, O and F, is left out, so its count can be short.", "Energies are from the valence-band top, and states are counted down to −12 eV. A shell may have gaps between its marks, so its centre is a mean and needn't be a level. Weight in a distant band can pull a mark far out, and the centre too.", "The shares of the highest filled and the lowest empty state are means over any states that are degenerate with them. Those within 0.3 eV can differ, since a flatter band nearby can outweigh that state.", "The rest of the states lies in shells that aren't named, such as most elements' outer s, or in no orbital, as between the atoms.", "The remaining notes are on the crystal's structure and ground state.", "In a crystal of molecules, the gap in r²SCAN+rVV10 was typically 35 to 45% narrower than by G₀W₀ in our tests."], "values": {"filled_shells": {"C 2p": {"electrons_per_atom": 2.8, "centre_eV": -4.92, "lower_mark_eV": -9.3, "upper_mark_eV": -1.1}, "H 1s": {"electrons_per_atom": 0.7, "centre_eV": -5.54, "lower_mark_eV": -9.8, "upper_mark_eV": -2.5}, "O 2p": {"electrons_per_atom": 4.3, "centre_eV": -4.07, "lower_mark_eV": -8.6, "upper_mark_eV": -1.0}, "S 3p": {"electrons_per_atom": 4.0, "centre_eV": -2.08, "lower_mark_eV": -6.3, "upper_mark_eV": -0.2}}, "shares_within_0.3_eV_of_the_valence_band_top_percent": {"S 3p": 58, "C 2p": 35, "H 1s": 3, "O 2p": 2, "the rest": 3}, "shares_within_0.3_eV_of_the_conduction_band_bottom_percent": {"C 2p": 87, "H 1s": 2, "S 3p": 1, "O 2p": 1, "the rest": 9}, "shares_of_the_highest_filled_state_percent": {"C 2p": 57, "S 3p": 36, "H 1s": 3, "O 2p": 1, "the rest": 3}, "shares_of_the_lowest_empty_state_percent": {"C 2p": 86, "H 1s": 2, "S 3p": 1, "O 2p": 1, "the rest": 10}}, "structure": {"cell": {"a": 4.585, "b": 11.165, "c": 11.859, "alpha": 115.06, "beta": 97.26, "gamma": 94.35}, "sites": [["C", "1a", 0, 0, 0], ["C", "1a", 0.0027, 0.6053, 0.6748], ["C", "1a", 0.0086, 0.8338, 0.6791], ["C", "1a", 0.0381, 0.3871, 0.6451], ["C", "1a", 0.1151, 0.238, 0.2205], ["C", "1a", 0.1742, 0.7438, 0.7243], ["C", "1a", 0.2003, 0.1053, 0.0091], ["C", "1a", 0.2236, 0.6633, 0.1106], ["C", "1a", 0.2445, 0.3027, 0.6757], ["C", "1a", 0.2572, 0.224, 0.1193], ["C", "1a", 0.3158, 0.1871, 0.5829], ["C", "1a", 0.3395, 0.5655, 0.139], ["C", "1a", 0.3671, 0.3435, 0.8022], ["C", "1a", 0.3572, 0.7959, 0.1814], ["C", "1a", 0.512, 0.1139, 0.6169], ["C", "1a", 0.5607, 0.2696, 0.8357], ["C", "1a", 0.5832, 0.5979, 0.2342], ["C", "1a", 0.5992, 0.8296, 0.2776], ["C", "1a", 0.635, 0.1546, 0.7429], ["C", "1a", 0.713, 0.7307, 0.3049], ["C", "1a", 0.7397, 0.4105, 0.4823], ["C", "1a", 0.8065, 0.7654, 0.5494], ["C", "1a", 0.8578, 0.014, 0.1007], ["C", "1a", 0.8877, 0.5538, 0.5341], ["C", "1a", 0.9162, 0.1327, 0.2115], ["C", "1a", 0.9404, 0.871, 0.8821], ["C", "1a", 0.9676, 0.6272, 0.005], ["H", "1a", 0.0441, 0.6388, 0.926], ["H", "1a", 0.073, 0.5595, 0.4852], ["H", "1a", 0.161, 0.3305, 0.3068], ["H", "1a", 0.1671, 0.9142, 0.6819], ["H", "1a", 0.2198, 0.1551, 0.4846], ["H", "1a", 0.2356, 0.4622, 0.0855], ["H", "1a", 0.3138, 0.0933, 0.9309], ["H", "1a", 0.2682, 0.8737, 0.1615], ["H", "1a", 0.3125, 0.4343, 0.8739], ["H", "1a", 0.3952, 0.7364, 0.6996], ["H", "1a", 0.418, 0.3047, 0.1273], ["H", "1a", 0.5695, 0.0249, 0.5439], ["H", "1a", 0.5391, 0.4067, 0.523], ["H", "1a", 0.6564, 0.3018, 0.9344], ["H", "1a", 0.621, 0.8212, 0.55], ["H", "1a", 0.6738, 0.5211, 0.2551], ["H", "1a", 0.6799, 0.3642, 0.3795], ["H", "1a", 0.7011, 0.9329, 0.3325], ["H", "1a", 0.7002, 0.9316, 0.0917], ["H", "1a", 0.7867, 0.0973, 0.7693], ["H", "1a", 0.7748, 0.7999, 0.8901], ["H", "1a", 0.8064, 0.1436, 0.2904], ["H", "1a", 0.8089, 0.6062, 0.7214], ["H", "1a", 0.7976, 0.692, 0.0349], ["H", "1a", 0.8393, 0.3913, 0.6896], ["H", "1a", 0.8642, 0.5242, 0.9707], ["O", "1a", 0.1939, 0.5195, 0.6959], ["O", "1a", 0.2087, 0.8174, 0.8582], ["O", "1a", 0.6751, 0.6344, 0.5184], ["O", "1a", 0.8273, 0.8897, 0.7732], ["O", "1a", 0.9469, 0.3353, 0.5134], ["S", "1a", 0.0159, 0.7754, 0.4303]], "relaxed_in": "r²SCAN+rVV10", "starting_structure": "a measured one from the Crystallography Open Database"}, "ground_state": {"method": "r²SCAN+rVV10", "program": "our DFT code", "energy_above_hull_meV_per_atom": 208, "magnetic_order": "none"}, "run_times": {"this_property": ["Our DFT code, r²SCAN+rVV10 single point with density of states (59 atoms, 54 k-points, 432-point k-mesh for the density of states): 4.6 min on 16 vCPUs (AMD EPYC)."]}}